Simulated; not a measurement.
{"step": "Al(CH3)3Cl* + MoCl3* → Al(CH3)2Cl* + Mo(CH3)Cl3*", "face": "Mo(321)", "about": "Part of a network of reactions for the thermal atomic layer deposition of Mo on itself. The slab was cut from the crystal at rev-vdW-DF2's lattice (a = 3.149 Å), and is 8.2 Å thick, with its lowest 45% of atoms held. It has narrow (110) terraces, between close-packed steps. In rev-vdW-DF2's tests of this slab with Cl, CO and an adatom, a finer k-mesh than the energies' moved an energy of adsorption by up to 0.02 eV (0.9%), a wider cell (where the site was the same) by 0.010 eV (0.5%), and more held layers by 0.007 eV (0.4%), where the percentages are of those energies' mean size.", "method": "Plane-wave PAW DFT in our DFT code. rev-vdW-DF2 made the structures and vibrations, from starts that learned potentials proposed, and r²SCAN+rVV10, optB88-vdW and RPBE are single points on those structures. optB88-vdW is close kin to rev-vdW-DF2, so their agreement shows little, and RPBE has no dispersion, so it binds large fragments too weakly. A star marks what is adsorbed. Each fragment is alone in its cell on a clean face, where a film that grows is crowded and rough. Energies are electronic, with no zero-point energy unless they say so. The slab is Mo66, with its lowest 30 atoms held, in a cell of 1.11 nm² by 25 Å, with a dipole correction. Its k-mesh is 2×2 shifted for structures and 3×3 for energies, which are extrapolated from a Gaussian smearing of 0.2 eV. Each energy had a search for lower electronic states. rev-vdW-DF2's also tested for a magnet, and the other methods have spin only where it found one. Wavenumbers are with the slab held still, so by the reduced mass the stretch of a bond to one of its atoms is too low, by up to about half where that atom is much the lighter. Reactants and products are each at their lowest found, and apart, from runs that aren't among those timed here. For a metal complex that any cycle doses, a whole silane, H2, O2, O3 and N2O, that is only among the forms in which it lands from the gas. Atoms count as bonded within 1.22 times the sum of their covalent radii plus 0.1 Å, and hollows of different stacking aren't told apart.", "search": "The learned potential PET-MAD began 36 scans and 80 guesses with the bonds half made, and refined the lowest. Another learned potential climbed from 32 copies of the lowest tops. DFT tried 1 of the lowest paths, and a lower one may exist. Moves between sites and conformers are taken to be faster than the step. One calculator jumped between all these structures, which is the likely cause of any warning on its trajectory's energy.", "known_errors": ["Against 15 barriers of small molecules on Ru, Rh, Ir and NiAl, derived from measurements (three are those of functionals that match molecular beams, one of them RPBE), the mean absolute error was 0.41 eV (46% of the mean size) in rev-vdW-DF2, 0.50 (55%) in r²SCAN+rVV10, 0.35 (39%) in optB88-vdW and 0.16 (18%) in RPBE. On average rev-vdW-DF2 put the 7 from the gas 0.56 eV (77%) too low, the 5 splittings on the surface 0.29 eV (31%) too low and the 3 recombinations 0.28 eV (22%) too high. In rev-vdW-DF2, 29 differences between them of over 0.2 eV (0.87 on average) were 58% off, and 86% had the right sign. So rev-vdW-DF2 missed our pass mark (0.2 eV and 25%, with differences under 50% off and 85% right in sign). RPBE met it. Trends between faces are barely tested. No measured case had a halogen, a precursor or a large ligand, or was on Mo or a silicide.", "In all 26 whole reactions that were checked against tabulated enthalpies (of metal halides, carbonyls and RuO₄), all four methods put the way from the gaseous precursor to the film too far uphill, by a mean 1.6 to 1.9 eV a molecule (47% to 57% of the mean size). Their spread doesn't show this error, and how it's shared among the steps is unknown.", "A random 162 steps were searched again on PET-MAD alone, about three times as hard and from another seed. In rev-vdW-DF2 its top was over 0.1 eV lower (about 14% of a typical barrier) in 24, and that much higher in 11. Only 10 of the lower ones were converged saddles that lead to the products, and those were at most 0.5 eV lower.", "As a test of the program alone, VASP made r²SCAN+rVV10 single points on the same structures for 1099 steps of smaller fragments without spin. Its barriers differed from our DFT code's by a mean 0.004 eV (0.6% of their mean size), and by at most 0.03."], "outcome": "On the lowest proposed path DFT couldn't converge this step's saddle, so the barrier is only an estimate, which may be too high or too low. The top is no stationary point: DFT relaxed it with its reacting coordinates held where PET-MAD's path was highest, and with springs on any other bond within the adsorbate that was about to part. Its distances from the slab were held too, as a first relaxation slid away from that point or was otherwise unsound. ", "in_rev-vdW-DF2": {"apart": {"Al(CH3)3Cl*": "Al to 3 Mo; C to 2 Mo; C to 1 Mo; Cl to 2 Mo", "Al(CH3)2Cl*": "Al to 5 Mo; C to 1 Mo; Cl to 2 Mo"}, "along_the_path": {"top": {"eV_against_the_top_on_the_structures_mesh": 0.0, "parting_Al1–C6_Å": 2.38, "forming_C6–Mo15_Å": 3.67, "bonded": "Al to 3 Mo; C to 1 Mo; C to 2 Mo; H to 1 Mo; Cl to 2 Mo (×2); Mo to 4 Mo; Cl to 3 Mo"}}, "at_the_top": {"bonds_to_the_slab_Å": {"Al1–Mo(s)": [2.56, 2.75, 2.9], "C6–Mo(s)": [2.33], "C10–Mo(s)": [2.34, 2.37], "H11–Mo(s)": [2.13], "Cl14–Mo(s)": [2.48, 2.53], "Mo15–Mo(s)": [2.52, 2.52, 2.57, 3.26], "Cl16–Mo(s)": [2.44, 2.54], "Cl18–Mo(s)": [2.54, 2.59, 2.67]}, "own_bonds_Å": {"Al1–C2": 1.95, "Al1–C6": 2.38, "Al1–C10": 2.42, "Al1–Cl14": 2.72, "Mo15–Cl16": 2.86, "Mo15–Cl17": 2.36, "Mo15–Cl18": 2.86}, "bader_charge_e": -1.86, "bader_charges_e": {"Al1": 1.75, "C2": -0.72, "C6": -0.57, "C10": -0.6, "Cl14": -0.63, "Mo15": 0.57, "Cl16": -0.58, "Cl17": -0.59, "Cl18": -0.61}, "work_function_eV": {"clean": 4.45, "with_it": 4.85}, "d_band_centre_of_the_bonded_atoms_when_clean_eV": -0.18, "largest_move_of_a_slab_atom_Å": 0.25, "wavenumbers_cm-1": "131i 86i 72i 11i 43 72 76 85 93 109 118 123 135 140 156 161 175 182 189 213 233 242 250 263 272 326 352 357 398 480 571 600 639 654 681 698 1166 1191 1226 1329 1349 1357 1399 1401 1420 2680 2815 2850 2906 2919 2926 2949 3001 3012", "structure_Å": "Al1 0.00 0.00 1.76; C2 -1.04 -0.02 3.41; H3 -1.82 -0.80 3.36; H4 -0.42 -0.24 4.30; H5 -1.54 0.94 3.58; C6 0.50 -2.31 1.48; H7 1.50 -2.54 1.89; H8 0.05 -3.26 1.12; H9 -0.15 -2.10 2.36; C10 0.73 2.28 2.09; H11 -0.21 2.90 2.22; H12 0.70 1.71 3.03; H13 1.57 2.99 2.23; Cl14 2.68 0.01 2.21; Mo15 3.79 -3.90 1.33; Cl16 6.52 -3.56 2.13; Cl17 3.73 -5.14 3.34; Cl18 1.64 -5.78 1.17; Mo(s) -1.33 0.59 -0.74; Mo(s) 0.60 -1.27 -0.60; Mo(s) 1.66 1.19 0.22; Mo(s) 1.70 -8.23 0.09; Mo(s) 3.65 -0.88 0.11; Mo(s) 4.63 -5.09 -0.72; Mo(s) 2.69 -3.11 -0.78; Mo(s) 5.60 -2.56 0.10; Mo(s) 7.56 -4.59 0.05; Mo(s) 1.66 -5.59 -1.42; Mo(s) -0.55 -6.37 0.04"}}, "notes": ["MoCl3* has no energy, as it relaxed to MoCl* + 2 Cl*.", "Mo(CH3)Cl3* has no energy, as it relaxed to Mo(CH3)Cl* + 2 Cl*."], "run_times": ["a search for a fragment's poses with the learned potential PET-MAD (80 atoms): 681 s on 16 vCPUs (AMD EPYC).", "a search for a step's saddles with the learned potential PET-MAD (84 atoms): 2,584 s on 16 vCPUs (Intel Xeon).", "rev-vdW-DF2 search for a saddle and its ends in our DFT code, with the learned potential PET-MAD choosing the steps (84 atoms): 1,954 s on 16 vCPUs (Intel Xeon).", "rev-vdW-DF2 relaxation of a slab in our DFT code (66 atoms): 29 s on 16 vCPUs (AMD EPYC).", "rev-vdW-DF2 single point on a slab in our DFT code, with a search for lower electronic states, 3 runs (66 to 84 atoms): 16 to 779 s each on 16 vCPUs (AMD EPYC, Intel Xeon).", "r²SCAN+rVV10 single point on a slab in our DFT code, with a search for lower electronic states, 2 runs (66 to 84 atoms): 117 to 252 s each on 16 vCPUs (AMD EPYC).", "optB88-vdW single point on a slab in our DFT code, with a search for lower electronic states, 2 runs (66 to 84 atoms): 36 to 106 s each on 16 vCPUs (AMD EPYC, Intel Xeon).", "RPBE single point on a slab in our DFT code, with a search for lower electronic states, 2 runs (66 to 84 atoms): 34 to 76 s each on 16 vCPUs (AMD EPYC).", "searches for saddles and their ends with a learned potential, and not DFT (84 atoms): 45 s on one shared H100.", "rev-vdW-DF2 relaxation of a held top in our DFT code, with the learned potential PET-MAD choosing the steps (84 atoms): 170 s on 16 vCPUs (AMD EPYC).", "rev-vdW-DF2 force constants of an adsorbate by finite differences in our DFT code, 3 runs (84 atoms): 492 to 820 s each on 16 vCPUs (AMD EPYC, Intel Xeon)."]}